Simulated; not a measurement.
{"formula": "Lu2Si2O7", "space_group": "P4_32_12", "property": "Seebeck coefficient against doping and temperature", "of": {"carriers": "holes"}, "method": {"name": "Boltzmann equation at a constant relaxation time, on r²SCAN's bands with spin–orbit coupling", "program": "The DFT code and BoltzTraP2 26.3.1", "known_error": "In our only tests with gaps over 1 eV in r²SCAN, on three oxides and TiCoSb, whose gaps reach 2.2 eV, it fell short of all 14 measured coefficients, typically by a third. Our checks add no k-points between the lines that a note describes, so a value can occasionally be off by several times what they show, above all where many bands cross near an edge, as in a supercell."}, "notes": ["r²SCAN puts lutetium's filled 4f level too high, which may make the holes too heavy. In our tests on 66 wide-gap oxides of Lu, their conductivity mass in r²SCAN was typically 1.5 times that on HSE06's bands, and in 20 it was over twice that.", "Each mass is that of one parabolic band with as many holes and the same conductivity or Seebeck coefficient.", "The values without an axis are for grains of all orientations side by side.", "While one sign of carrier conducts, the coefficient depends on how the relaxation time changes with energy, and not on its length. The second set of values has scattering in proportion to the density of states, which in doped crystals missed measurements by more, nearly always falling short, and sometimes had the wrong sign.", "Doping only moves the Fermi level in the static crystal's bands, which is crude at 10²¹ per cm³. Phonon drag and polarons are left out, and whether the crystal can be so doped or so heated isn't calculated.", "The remaining notes are on the crystal's structure and ground state.", "A real form can lie above another if it is made at high pressure or temperature. DFT can also misrank two forms, as r²SCAN puts rutile above anatase, and hcp Co above bcc.", "The gap in r²SCAN is typically 20 to 30% too narrow, by our tests."], "caution": "Some of these results are doubtful; see the notes after them.", "structure": {"cell": {"a": 6.556, "c": 11.953}, "sites": [["Lu", "8b", 0.1247, 0.3523, 0.3841], ["Si", "8b", 0.0987, 0.1528, 0.8721], ["O", "4a", 0.185, 0.185, 0], ["O", "8b", 0.0286, 0.0684, 0.6248], ["O", "8b", 0.0535, 0.6649, 0.3238], ["O", "8b", 0.1385, 0.3058, 0.2017]], "relaxed_in": "r²SCAN", "starting_structure": "a measured one from the Crystallography Open Database"}, "values": {"net_doping_per_cm3": [1e+18, 1e+19, 1e+20, 1e+21], "seebeck_coefficient_microvolt_per_K": {"300 K": [802, 604, 405, 206], "600 K": [848, 650, 451, 252], "900 K": [876, 678, 479, 280]}, "seebeck_coefficient_with_scattering_by_density_of_states_microvolt_per_K": {"300 K": [792, 594, 396, 201], "600 K": [834, 636, 437, 237], "900 K": [859, 661, 462, 263]}, "seebeck_coefficient_by_axis_microvolt_per_K": {"a": {"300 K": [802, 604, 405, 205], "600 K": [846, 648, 449, 250], "900 K": [873, 675, 476, 277]}, "c": {"300 K": [799, 601, 404, 222], "600 K": [880, 682, 484, 287], "900 K": [null, null, null, null]}}, "conductivity_over_relaxation_time_1e18_per_ohm_m_s": {"300 K": [0.0026, 0.026, 0.26, 2.5], "600 K": [0.0018, 0.018, 0.17, 1.7], "900 K": [0.0012, 0.012, 0.12, 1.2]}, "conductivity_over_relaxation_time_by_axis_1e18_per_ohm_m_s": {"a": {"300 K": [0.0037, 0.037, 0.37, 3.5], "600 K": [0.0025, 0.025, 0.24, 2.3], "900 K": [0.0017, 0.017, 0.17, 1.6]}, "c": {"300 K": [0.00044, 0.0043, 0.043, 0.38], "600 K": [0.00035, 0.0035, 0.035, 0.34], "900 K": [null, null, null, null]}}, "fermi_level_below_the_valence_band_top_eV": {"300 K": [-0.19, -0.13, -0.07, -0.01], "600 K": [-0.43, -0.31, -0.19, -0.07], "900 K": [-0.68, -0.5, -0.33, -0.14]}, "conductivity_mass_in_electron_masses": {"300 K": [11, 11, 11, 12], "600 K": [16, 16, 16, 17], "900 K": [23, 23, 23, 24]}, "seebeck_mass_in_electron_masses": {"300 K": [11, 11, 11, 10], "600 K": [7.8, 7.8, 7.8, 7.4], "900 K": [6.4, 6.4, 6.4, 6.2]}, "highest_power_factor_over_relaxation_time_1e10_W_per_m_K2_s": {"300 K": 10, "600 K": 11, "900 K": 9.2}, "doping_at_that_power_factor_per_cm3": {"300 K": 1e+21, "600 K": 1e+21, "900 K": 1e+21}, "seebeck_coefficient_at_that_power_factor_microvolt_per_K": {"300 K": 206, "600 K": 252, "900 K": 280}, "gap_of_these_bands_eV": 5.77}, "ground_state": {"method": "r²SCAN", "program": "dft", "energy_above_hull_meV_per_atom": 9, "magnetic_order": "none"}, "notes_on_the_results": {"notes": ["The holes are so heavy that they may hop rather than move in bands, which the calculation assumes.", "The bands have a gap of 5.77 eV, against a gap of 5.88 eV without spin–orbit coupling.", "Within 0.3 eV of their top, the valence bands have maxima at X (one valley, in one spin–orbit branch), at R (one valley, in one spin–orbit branch, 0.02 eV lower), at X (one valley, 0.03 eV lower), at X (one valley, in one spin–orbit branch, 0.08 eV lower) and further off at other points. Valleys with a barrier of under 15 meV between them count as one. Where the coupling parts the spins, a valley that is named for a point may lie beside it. Where two bands cross, the interpolation can make the crossing look like a valley.", "The sums count the calculated bands' states within 1.2 eV of the band edges, with BoltzTraP2's limit on the Fermi function's argument (fd._FD_XMAX) set to 60. For the second set, our script finds the mean squared velocity at each energy in bins of 0.005 meV, on up to eight randomly shifted k-meshes.", "BoltzTraP2 interpolated the bands from 279 k-points that symmetry leaves distinct, and misses further points near the edges by about 1 meV. The crystal's lattice planes lie up to 12.0 Å apart, so each k-point near a band edge was put on a line of 16 across the zone, at right angles to those planes. As a check, the sums were repeated with lines of half as many, and with a Fourier series that is smoother from one line to the next, each time with other random shifts. That changes the given tables of Seebeck coefficients and conductivities by 5% or less, with a coefficient's size taken as at least 86 μV/K and at most 500. Any that it changes by over 5%, or doesn't give, is null, as is an axis's coefficient wherever its conductivity is. So is any mass or power factor that rests on one, or itself changes by over 10%, or whose best doping isn't settled.", "The highest power factor is sought among the dopings of 10¹⁷ to 10²¹ per cm³ that give the coefficient the carriers' own sign, and leave the Fermi level within 0.5 eV of the gap. At 300, 600 and 900 K it is still rising at one of those limits.", "The remaining notes are on the crystal's structure and ground state.", "The crystal lies 9 meV per atom above another structure of this formula, a measured one (COD 8100597) in space group C2/m."]}, "run_times": {"this_property": ["r²SCAN+SOC single point with band energies, 3 runs (44 atoms, 16 k-points): from 79 s (bands at 16 k-points) to 3.4 min (bands at 66 k-points) on 16 vCPUs, summing to 6.7 min.", "r²SCAN+SOC single point with band energies, 3 runs (44 atoms, 16 k-points, bands at 73 k-points): 5.4 to 17 min each on 16 vCPUs (Intel Xeon), summing to 32 min.", "BoltzTraP2, band interpolation and Boltzmann transport, 3 runs (44 atoms, 118 bands): from 81 s (151 irreducible k-points) to 98 s (279 irreducible k-points) on 4 vCPUs (AMD EPYC), summing to 4.5 min.", "BoltzTraP2, band interpolation and search for valleys (44 atoms, 118 bands, 66 irreducible k-points): 3 s on 4 vCPUs (AMD EPYC).", "Together these used 11 vCPU-hours."]}}